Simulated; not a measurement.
{"formula": "BaMg2Zn", "space_group": "R3m", "property": "orbital make-up of the electronic states", "method": {"name": "r²SCAN, with Löwdin's projections of the states", "program": "our DFT code", "known_error": "In our tests on 61 crystals, our DFT code and VASP agreed within 0.05 eV on a centre and 1 point on a share nine times in ten, but another choice of orbitals often changes a share by 10 to 60% of itself, and typically moves a centre by 0.1 eV, or by 0.3 for an early metal's d and 0.7 for a metal's p."}, "notes": ["Our DFT code projects the states on free atoms' orbitals, made orthogonal by Löwdin's method, and our own script averages over energy, so counts and shares are approximate.", "A shell's centre is the mean energy of the middle 80% of its filled states, over all its element's atoms, and its marks are the means around their 10% and 90% points. Its count includes its share of the bonds, so a formally empty shell has one too.", "In our tests against measurement (in arXiv:1505.05245 and arXiv:2007.11150), r²SCAN put the d states of Zn and Cd 1.6 to 3.2 eV too high.", "Energies are from the Fermi level, and states are counted down to −17 eV. A shell may have gaps between its marks, so its centre is a mean and needn't be a level. Weight in a distant band can pull a mark far out, and the centre too.", "Densities of states are of both spins, and are converged to about 5%, except beside narrow peaks and in dips. Those at the Fermi level are averaged over about 0.1 eV, so beside a steep edge they take in its tail.", "The empty d shell of Ba is projected on for the shares, and not for the counts.", "The d shell of Ba is wide enough to take in part of the neighbours' states, so its weight at the Fermi level can be too high.", "These states are calculated without spin–orbit coupling, which would split Ba 5p."], "caution": "Some of these results are doubtful; see the notes after them.", "structure": {"cell": {"a": 4.832, "c": 18.59}, "sites": [["Ba", "3a", 0, 0, 0], ["Mg", "3a", 0, 0, 0.1943], ["Mg", "3a", 0, 0, 0.4791], ["Zn", "3a", 0, 0, 0.8094]], "relaxed_in": "r²SCAN", "starting_structure": "a calculated one from the Alexandria database"}, "values": {"filled_shells": {"Ba 5p": {"electrons_per_atom": 6.0, "centre_eV": -14.32, "lower_mark_eV": -14.4, "upper_mark_eV": -14.3}, "Zn 3d": {"electrons_per_atom": 10.0, "centre_eV": -7.26, "lower_mark_eV": -7.3, "upper_mark_eV": -7.2}}, "states_at_the_fermi_level_per_eV_per_atom": 0.62, "mean_states_per_eV_per_atom_in_ranges_from_the_fermi_level": {"−1.5 to 0 eV": 0.53, "−0.3 to 0 eV": 0.58, "0 to 0.3 eV": 0.55, "0 to 1.5 eV": 0.62}, "shares_at_the_fermi_level_percent": {"Ba 5d": 48, "the rest": 52}, "states_at_the_fermi_level_per_eV_per_atom_of_its_element": {"Ba 5d": 1.18, "Zn 3d": 0.004}}, "ground_state": {"method": "r²SCAN", "program": "our DFT code", "energy_above_hull_meV_per_atom": 64, "magnetic_order": "ferromagnetic", "kind_of_order_is_decided_in_this_method": false}, "notes_on_the_results": {"notes": ["Within 1.5 eV of the Fermi level the density of states, per eV and atom and averaged over about 0.1 eV, is highest (0.89) at +0.90 eV. It stays above half of that from −0.93 to +1.18 eV. Within 1.5 eV of the Fermi level it is lowest (0.33) at the upper end of that range.", "The rest of the states lies in shells that aren't named, such as most elements' outer s, or in no orbital, as between the atoms. At the Fermi level it is so large that the named shells are a poor description. Most metals' empty p shells aren't projected on, so their neighbours' counts and shares take in part of that weight.", "The remaining notes are on the crystal's structure and ground state.", "Another structure of this formula, one from OQMD in space group Cmcm, lies 59 meV per atom below the crystal.", "The magnetic order is undecided, since no order with opposed spins was tried. DFT often gives a metal weak moments that the real one lacks, so this one's may not be real."]}, "run_times": {"this_property": ["Our DFT code, r²SCAN single point with density of states, 4 runs (4 atoms, 9×9×9 k-mesh, 16×16×16 k-mesh for the density of states, spin-polarised): 28 to 73 s each on 16 vCPUs, summing to 3.5 min.", "Of these, the runs added for the analysis of the shells (methods run: r²SCAN) used 18 vCPU-minutes.", "Of these, the runs added for the analysis of the Fermi level (methods run: r²SCAN) used 37 vCPU-minutes.", "A calculation may also rest on runs that weren't added for it."]}}